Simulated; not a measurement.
{"formula": "CaPbF6", "space_group": "Fm-3m", "property": "Bader charges", "method": {"name": "r²SCAN, with Bader's analysis of the density", "program": "our DFT code", "known_error": "In our tests on over 100 crystals, our DFT code's and VASP's mean charges of an element differed by 0.01 e in the median, and by about 0.3 e at most, in perchlorates, where our DFT code's match a calculation with all the electrons."}, "notes": ["A Bader charge is not an oxidation state: in a salt it's usually smaller, and in an alloy it also counts how the atoms share the space.", "Our own script averages the atoms' charges, and gives any maximum of the density on a bond between two like atoms of a non-metal or metalloid to those atoms.", "The values leave out spin–orbit coupling.", "The remaining notes are on the crystal's structure and ground state.", "The gap of a halide in r²SCAN is typically 25 to 35% too narrow, by our tests."], "values": {"mean_charges_e": {"Ca": 1.73, "Pb": 2.57, "F": -0.72}, "mean_basin_volumes_Å3": {"Ca": 12.0, "Pb": 12.8, "F": 17.8}}, "structure": {"cell": {"a": 8.622}, "sites": [["Ca", "4a", 0, 0, 0], ["Pb", "4b", 0.5, 0.5, 0.5], ["F", "24e", 0.2603, 0, 0]], "relaxed_in": "r²SCAN", "starting_structure": "a calculated one from the Materials Project"}, "ground_state": {"method": "r²SCAN", "program": "our DFT code", "energy_above_hull_meV_per_atom": 8, "magnetic_order": "none"}, "notes_on_the_results": {"notes": ["The basins leave out 18% of the cell, where the density is under 0.001 electrons per bohr³."]}, "run_times": {"this_property": ["Our DFT code, r²SCAN single point with Bader charges (8 atoms, 6×6×6 k-mesh): 5 s on 4 vCPUs (AMD EPYC)."]}}